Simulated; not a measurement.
{"formula": "Sc3Te2Se2", "space_group": "C2/m", "property": "plasma frequency and Fermi velocity", "method": {"name": "r²SCAN+rVV10", "program": "The DFT code and BoltzTraP2 26.3.1", "known_error": "In our tests on 28 metals, its plasma frequencies missed the measured ones by 13% in the median and were mostly too high, most of all in the magnets Fe and FeSn, at 1.7 and 2.6 times the measured."}, "notes": ["BoltzTraP2 interpolated the bands from 896 irreducible k-points. The sums over the Fermi surface are at 300 K, without spin–orbit coupling. The plasma frequency is Drude's, unscreened. All electrons are taken to have one mean free path λ, which isn't calculated. Correlations that make electrons heavier are left out."], "structure": {"cell": {"a": 13.585, "b": 4.021, "c": 6.792, "beta": 104.92}, "sites": [["Sc", "2a", 0, 0, 0], ["Sc", "4i", 0.2535, 0, 0.739], ["Te", "4i", 0.3851, 0, 0.1595], ["Se", "4i", 0.1361, 0, 0.359]], "relaxed_in": "r²SCAN+rVV10", "starting_structure": "a calculated one from the Alexandria database"}, "values": {"plasma_frequency_eV": 2.85, "rms_fermi_velocity_1e5_m_per_s": 4.41, "resistivity_times_mean_free_path_1e-16_ohm_m2": 27.8, "lowest_plasma_frequency_eV": 2.6, "highest_plasma_frequency_eV": 2.98, "resistivity_times_mean_free_path_along_best_axis_1e-16_ohm_m2": 24.2, "resistivity_times_mean_free_path_along_worst_axis_1e-16_ohm_m2": 33.3}, "ground_state": {"method": "r²SCAN+rVV10", "program": "dft", "energy_above_hull_meV_per_atom": 24, "magnetic_order": "none"}, "notes_on_the_results": {"notes": ["The plasma frequency is 2.98 eV along b, 2.96 at 26° from [101] and 2.60 at 12° from [10−1], with a root mean square of 2.85. On their own k-mesh, these sums have 0.41 states per eV and atom at the Fermi level.", "The resistivity times λ is 24.2 × 10⁻¹⁶ Ω m² along b, 27.4 at 8° from [101] and 33.3 at 22° from c, with a harmonic mean of 27.8.", "The remaining notes are on the crystal's structure and ground state.", "Another structure of this formula, one from Alexandria in space group C2/m too but with its atoms arranged differently, lies 8 meV per atom below the crystal."]}, "run_times": {"this_property": ["r²SCAN+rVV10 single point with band energies, 5 runs (7 atoms, 240 k-points): from 9 s (bands at 338 k-points) to 21 s (bands at 896 k-points) on 16 vCPUs (AMD EPYC), summing to 67 s.", "BoltzTraP2, band interpolation and Boltzmann transport, 3 runs (7 atoms, 4 bands): from 3 s (121 irreducible k-points) to 6 s (896 irreducible k-points) on 4 vCPUs (AMD EPYC), summing to 12 s.", "Together these used 19 vCPU-minutes."]}}